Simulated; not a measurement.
{"formula": "CuMgIn2Te4", "space_group": "I-42m", "property": "optical response and colour of a metal", "method": {"name": "r²SCAN+rVV10", "program": "dft", "known_error": "In our tests on 21 metals, its reflectance near 633 nm missed the measured one by 4 percentage points in the median, but by 19 to 28 in copper, TiN and AuAl₂, and in an earlier test by 38 in VN."}, "notes": ["The spectrum is that of independent particles, without local fields or spin–orbit coupling. The free electrons' damping isn't calculated, but taken as 0.1 eV. The transitions between bands are smeared by 0.1 eV, and their lifetimes, which would smooth peaks and dips, are left out.", "A reflectance is a flat surface's at normal incidence, and the colour is that of its mirror reflection in daylight. They and ε are means over polarisations. The film is free-standing and has that mean ε, and the sunlight is AM1.5G. The sphere is far smaller than the wavelength, and a value for a range is a mean over photon energy.", "The lowest plasmon is taken as the first energy at which ε₁ rises through zero with an ε₂ under 2, or under 5 if that zero is sharp. The strongest peak of energy loss can lie far higher."], "structure": {"cell": {"a": 6.535, "c": 12.445}, "sites": [["Cu", "2a", 0, 0, 0], ["Mg", "2b", 0, 0, 0.5], ["In", "4d", 0, 0.5, 0.25], ["Te", "8i", 0.2361, 0.2361, 0.1123]], "relaxed_in": "r²SCAN+rVV10", "starting_structure": "a calculated one from the Alexandria database"}, "values": {"unscreened_plasma_energy_of_free_electrons_eV": 2.82, "least_unscreened_plasma_energy_over_polarisations_eV": 2.45, "polarisation_of_plasmon_and_onset": "across c", "lowest_plasmon_eV": 0.98, "interband_onset_eV": null, "width_of_clear_window_above_plasmon_eV": 0.15, "reflectance_percent": {"450 nm": 28, "550 nm": 28, "633 nm": 28, "650 nm": 28}, "permittivity_at_633_nm": {"ε1": 8.8, "ε2": 4.3}, "interband_ε2": {"0.5 eV": 0.66, "0.75 eV": 0.2, "1 eV": 1.0, "1.25 eV": 2.1, "1.5 eV": 0.54, "2 eV": 4.3, "3 eV": 5.6, "5 eV": 8.5}, "colour_CIELAB": {"L*": 60, "a*": -1, "b*": 1, "C*": 1}, "sunlight_absorbed_by_an_opaque_piece_percent": 71, "daylight_through_a_10_nm_film_percent": 56, "width_of_hyperbolic_range_eV": 0.0, "absorption_of_a_small_sphere_in_water_um2_per_um3": {"400 to 700 nm": 8.1, "700 to 1350 nm": 4.3}, "mean_interband_ε2_from_800_to_2500_nm": 0.91}, "ground_state": {"method": "r²SCAN+rVV10", "program": "dft", "energy_above_hull_meV_per_atom": 119, "magnetic_order": "none"}, "notes_on_the_results": {"notes": ["The free electrons' plasma energy is 2.82 eV (3.0 across c and 2.4 along c). The plasmon is given for light polarised across c, where the crystal conducts best. With the transitions between bands, the lowest plasmon lies at 0.98 eV, where that polarisation's ε₁ rises through zero and ε₂, with the free electrons' part, is 1.7. By axis, the lowest plasmons are: 0.98 eV across c and 0.82 eV along c.", "Up to 8 eV, the mean ε₂ of the transitions between bands has local peaks of 2.3 at 1.3 eV and 11 at 4.3 eV. For light polarised across c, the ε₂ of the transitions between bands is already over 1 at 0.3 eV, the lowest energy that is looked at, so no onset is given. But it falls under 1 higher up. Counting only energies below 5 eV, it stays there longest from 0.41 eV, and that stretch ends at 1.13 eV. It stays under 1 from the plasmon up to 1.13 eV, which is a clear window of 0.15 eV.", "At 633 nm, depending on the polarisation, it reflects 27% across c and 30% along c, a contrast of 3 points.", "Between 0.5 and 5 eV, a small sphere of it in water absorbs with its most prominent peak at 0.84 eV, where its cross-section for each volume is 33 μm² per μm³ and ε is −3.3 + 1.9i for the polarisation that absorbs most. By 5 eV that cross-section has risen further, to 44. The sphere's plasmon needs ε₁ near −3.5 and a small ε₂.", "From 5.35 eV to 5.52 eV, ε₁ is negative for one polarisation and positive for another, and that is the widest of several such stretches. But to count as hyperbolic it has to be larger in size than ε₂ in both, and no such range is 0.05 eV wide. Within that stretch it comes nearest at 5.41 eV, where ε is 0.33 + 8.7i across c and −0.37 + 9.5i along c.", "The remaining notes are on the crystal's structure and ground state.", "The crystal's relaxation began in space group Fmm2 with 8 atoms in the primitive cell, and ended within 0.03 Å of the higher symmetry of space group I-42m."]}, "run_times": {"this_property": ["r²SCAN+rVV10 single point with independent-particle optics (8 atoms, 245 k-points, 131 bands, k·p interpolation between the k-points): 96 s on 4 vCPUs (AMD EPYC)."]}}